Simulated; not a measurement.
{"formula": "Bi2Te3", "space_group": "R-3m", "property": "the elastic constants, and the bulk, shear and Young's moduli", "method": {"name": "small strains, starting from the crystal as relaxed in revPBE+D3", "program": "our DFT code", "run_in": "revPBE+D3", "as_run": ["Our DFT code strained the relaxed crystal, in revPBE+D3."], "in_general": "The cell is strained slightly along each independent direction, its atoms are relaxed, and the elastic constants are read from the stresses, in the ground state's own method and magnetic order. The moduli are Hill's means for a dense polycrystal at 0 K. They say how a perfect crystal gives at first, and nothing of when it yields or breaks. Our DFT code, VASP or ABINIT gives the forces and stresses, and our own scripts fit the constants to them. Outside our DFT code they also relax the atoms, and they correct VASP's stress for its cutoff."}, "notes": ["Our DFT code strained the relaxed crystal, in revPBE+D3."], "caution": "Some of these results are doubtful; see the notes after them.", "values": {"bulk_modulus_in_GPa": 41, "shear_modulus_in_GPa": 26, "Young's_modulus_in_GPa": 65}, "structure": {"cell": {"a": 4.352, "c": 30.057}, "sites": [["Bi", "6c", 0, 0, 0.4004], ["Te", "3a", 0, 0, 0], ["Te", "6c", 0, 0, 0.2084]], "relaxed_in": "revPBE+D3", "starting_structure": "a measured one from the Crystallography Open Database"}, "notes_on_the_results": {"notes": ["Elastic constants in GPa (atoms relaxed under strains of about 1%, x along a and y in the plane of a and b): C₁₁ = 79.9, C₁₂ = 17.9, C₁₃ = 30.5, C₃₃ = 56.9, C₄₄ = 42.3, C₁₄ = −22.7.", "A polycrystal, by Hill's mean: bulk modulus 41.5 GPa, shear modulus 26.1 GPa, Young's modulus 64.7 GPa, Poisson's ratio 0.24. The crystal is so anisotropic that the mean is only a rough guide, since Reuss's and Voigt's bounds put the shear modulus between 19.8 and 32.3 GPa."]}, "run_times": {"this_calculation": ["Our DFT code, revPBE+D3 relaxation in a fixed cell for the elastic constants, 5 runs (5 atoms, 16×16×16 k-mesh): from 27 s (3 steps) to 3.2 min (4 steps) on 16 vCPUs (Intel Xeon), summing to 8.3 min.", "Our DFT code, revPBE+D3 single point for the elastic constants (5 atoms, 16×16×16 k-mesh): 25 s on 16 vCPUs (Intel Xeon).", "Together these used 2.3 vCPU-hours."]}}